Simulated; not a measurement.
{"formula": "InAlAs2", "space_group": "I-42d", "property": "point defect", "of": {"defect": "Sn on In's site"}, "method": {"name": "r²SCAN+rVV10 supercell at one k-point, searched from several starting structures in PBEsol, corrected for its size, and set against HSE06's band edges", "program": "VASP 6.6.1, with our DFT code for the band edges and the permittivity, and pydefect 0.10.1 for the correction", "known_error": "Twenty donors' levels were 0.15 eV from measured ones on average, but the seven deeper than 0.1 eV were 0.4 off and the worst 1.4; formation energies were 0.5 eV off for Schottky and Frenkel pairs, nearly all in halides, and a like calculation of neutral oxygen vacancies was 0.8 eV off."}, "notes": ["Charges from +1 to −3 were calculated, in a supercell of 48 atoms whose images lie 11.0 Å apart. There, at one mean-value k-point, away from Γ, VASP relaxed 17 defect structures with PBEsol, and then, with r²SCAN+rVV10, the best at each charge that the defect held. A relaxation stops, often at its first step in the second functional, once it is predicted to gain under 4 meV more in the first or 8 meV in the second, and that gain is counted. One that runs out of steps may have up to 50 meV left. The size correction (after Kumagai and Oba) uses a static permittivity of 12.2 to 12.3 by axis.", "Only the nearest neighbours are listed, so longer bonds may be left out.", "The remaining notes are on the crystal's structure and ground state.", "The gap in r²SCAN+rVV10 is typically 20 to 30% too narrow, by our tests."], "caution": "Some of these results are doubtful; see the notes after them.", "values": {"host_band_gap_eV": 1.64, "stable_charges": [1, 0], "further_charges_may_be_stable": true, "transition_levels": [{"charges": "+1/0", "above_valence_band_eV": null, "below_conduction_band_eV": null}], "formation_energy_with_fermi_level_at_valence_band_top_eV": {"+1": -0.67, "0": null, "-1": 2.87}, "formation_energy_with_fermi_level_in_mid_gap_eV": 0.15, "growth_for_these_energies": {"favours_the_defect": "most", "chemical_potentials_from_elements_at_0_K_eV": {"Sn": -0.07, "In": -0.62}, "in_equilibrium_with": ["solid AlAs from the Materials Project", "solid SnAs from the Materials Project"]}, "unpaired_electrons": {"+1": 0, "0": 1}}, "structure": {"cell": {"a": 5.871, "c": 11.689}, "sites": [["In", "4a", 0, 0, 0], ["Al", "4b", 0, 0, 0.5], ["As", "8d", 0.2761, 0.25, 0.125]], "relaxed_in": "r²SCAN+rVV10", "starting_structure": "a calculated one from the Alexandria database"}, "ground_state": {"method": "r²SCAN+rVV10", "program": "our DFT code", "energy_above_hull_meV_per_atom": 0, "magnetic_order": "none"}, "notes_on_the_results": {"notes": ["Aligned by the mean electrostatic potential, HSE06's valence-band top lies 0.19 eV below r²SCAN+rVV10's, and its conduction-band bottom 0.11 eV above r²SCAN+rVV10's, whose gap is 1.34 eV with the supercell's settings. Unless it is said below, a deep level stays put while those edges move, so its depth changes by that edge's shift.", "It isn't known whether the defect can turn negative.", "At a charge of +1, it has 4 As at 2.62 Å, where In had 4 As at 2.63 Å. At a charge of 0 the defect has the localised electron. 29% of its orbital is on one Sn, with 46% in all on four As nearby. The Sn's 4 bonds to As, of 2.62 Å, lengthen by 0.09 Å.", "At a charge of −1 it or the atoms near it can rearrange, but the best such structure that was found misses being stable by 0.40 eV where it comes nearest: it has 4 As at 2.74 to 2.92 Å, where In had 4 As at 2.63 Å, and lies 0.7 Å off the site.", "These further numbers aren't settled. The distortion that traps the electron costs 0.23 eV, so that its light would peak at 1.27 eV.", "At a charge of 0 the electron is loosely trapped. In our tests such ones came out up to 1.1 eV deeper than in HSE06, so that charge's energy and levels aren't settled.", "These numbers aren't settled, and are only for information. With the Fermi level at the valence-band top, the formation energy came out at 0.83 eV at a charge of 0. A localised carrier's energy is from an orbital of the distorted cell without it, and moves with its band edge from r²SCAN to HSE06. Counted from the valence-band top, the runs put the level (+1/0) at 1.50 eV.", "With the Fermi level at the valence-band top, the formation energy is 5.54 eV at a charge of −2 and 8.02 eV at −3. By these runs those charges are never stable, and in a larger cell the defect may not keep them.", "With the Fermi level less than 0.67 eV above the valence-band top its energy is below zero, so it would form until it had pushed the Fermi level back.", "The remaining notes are on the crystal's structure and ground state.", "An estimate puts this formula's other structure higher. It rests on a stored DFT result in our DFT code's r²SCAN, shifted by a fit to the scale of our DFT code's r²SCAN+rVV10. Only the shift depends on a structure that a learned potential relaxed."]}, "run_times": {"this_property": ["Our DFT code, r²SCAN single point, 2 runs (8 atoms): 7 s (75 k-points) and 9 s (200 k-points) on 4 vCPUs (AMD EPYC).", "Our DFT code, r²SCAN single point with band energies, 3 runs (8 atoms): from 5 s (5×5×5 k-mesh, bands at 4 k-points) to 12 s (75 k-points, bands at 49 k-points) on 4 vCPUs (AMD EPYC), summing to 26 s.", "Our DFT code, HSE06 single point with band energies (8 atoms, 75 k-points, bands at 3 k-points): 39 s on 16 vCPUs (AMD EPYC).", "Our DFT code, r²SCAN DFPT Γ-point phonons, permittivity and Born charges with their ground state (8 atoms, 147 k-points, 8×8×8 k-mesh for the density and further k-points of its own for the field's response): 49 s on 16 vCPUs (AMD EPYC).", "pydefect, finite-size charge corrections, 21 runs: 2 to 4 s each on 4 vCPUs, summing to 46 s.", "Its runs, timed or not, include those on the perfect crystal, and any on an element, but not those behind its hull of competing phases."]}}